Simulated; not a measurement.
{"formula": "ZrSi", "space_group": "Cmcm", "property": "dilute substitutional solute", "of": {"solute": "Sn"}, "method": {"name": "r²SCAN supercell, relaxed in a fixed cell and corrected for its strain", "program": "dft", "known_error": "In pure non-magnetic metals, plain r²SCAN missed 22 measured heats of solution by 0.13 eV on average and up to 0.5, 32 changes of volume by 0.6 Å³ and up to 3.8, with transition metals' the worst, and 18 bindings with a vacancy by 0.07 eV and up to 0.2, and all three heats at saturation were 0.3 to 0.7 eV too high; no compound was checked."}, "notes": ["One atom of Sn took the place of one of Si or Zr in a supercell of 48 atoms that repeats every 9.9 Å, and the atoms were relaxed in the fixed cell. Each of two unlike sites was calculated."], "values": {"replaces": "Si", "heat_of_solution_from_its_element_eV": 0.41, "chemical_potential_of_the_replaced_atom_for_that_heat_from_its_element_eV": -1.24, "heat_of_solution_at_saturation_eV": 0.95, "change_of_volume_Å3_per_solute_atom": 10.6}, "structure": {"cell": {"a": 3.768, "b": 9.945, "c": 3.761}, "sites": [["Zr", "4c", 0, 0.1451, 0.25], ["Si", "4c", 0, 0.4221, 0.25]], "relaxed_in": "r²SCAN", "starting_structure": "a measured one from the Crystallography Open Database"}, "ground_state": {"method": "r²SCAN", "program": "dft", "energy_above_hull_meV_per_atom": 0, "magnetic_order": "none"}, "notes_on_the_results": {"notes": ["Its heat of solution on Si is 0.41 eV, counted from grey Sn (space group Fd-3m). That is for the growth of the host that favours the solute most, with a chemical potential, counted from the element at 0 K, of −1.24 eV for Si, in equilibrium with solid Zr₅Si₄ from the Materials Project. The heat would be 2.62 eV on Zr, in the growth that favours each. So those differences needn't be site preferences. The Sn prefers the site of Si to that of Zr by 3.45 eV where the host is grown poorest in Si, and the site of Si to that of Zr by 0.99 eV where it is poorest in Zr. At saturation the heat on Si is 0.95 eV, with chemical potentials, counted from the elements at 0 K, of −0.04 eV for Sn and −0.74 eV for Si, in equilibrium with solid ZrSn₂ from the Materials Project and solid Zr₅Sn₃Si from the Materials Project. The higher the heat at saturation, the less dissolves. r²SCAN puts grey tin about 0.1 eV too low beside the metal, which raises a heat that is counted from it.", "With the Sn on Si, relaxing moves the nearest atoms: 2 Si by 0.09 Å outwards; 7 Zr by 0.09 Å outwards on average. The Sn ends 0.08 Å off the site, and as nearest neighbours has 2 Si at 2.58 Å and 7 Zr at 2.79 to 3.01 Å. By the cell's stress and the host's bulk modulus, each atom of Sn would swell the crystal by 10.6 Å³, or 60% of a mean atom's volume. For the fixed cell's strain, 0.04 eV has been taken off its energy there. For a large misfit, larger cells changed the heats by up to 0.2 eV in our three tests, and may change them by more. This state has no moments, and no run started with one on the solute.", "On Zr the Sn would change the volume by +5.8 Å³, and has 7 Si at 2.63 to 3.21 Å and 4 Zr at 3.16 Å.", "No site between the atoms was calculated. Each cell was relaxed again after the Sn had been pushed 0.3 Å off its place, so that no symmetry could hold it. That gained no more than 0.02 eV. A lower form may still have been missed. Zero-point motion and the entropy of vibrations are left out."]}, "run_times": {"this_property": ["Choice of a supercell: 5 s on 16 vCPUs (AMD EPYC).", "r²SCAN single point (4 atoms, 2,304 k-points): 5 s on 16 vCPUs (AMD EPYC).", "r²SCAN single point, 6 runs: from 8 s (4 atoms, 2,304 k-points) to 8.5 min (48 atoms, 192 k-points) on 4 vCPUs, summing to 17 min.", "r²SCAN relaxation in a fixed cell, 2 runs (48 atoms, 3×3×3 k-mesh): 21 s (5 steps) and 25 s (6 steps) on 16 vCPUs (AMD EPYC).", "r²SCAN relaxation in a fixed cell, 2 runs (48 atoms, 3×3×3 k-mesh, 4 steps): 57 to 98 s each on 4 vCPUs.", "r²SCAN relaxation in a fixed cell, 2 runs (48 atoms, 3×3×3 k-mesh): 39 s (6 steps) and 47 s (5 steps) on 16 vCPUs (AMD EPYC).", "Together these used 1.9 vCPU-hours.", "Its runs, timed or not, include those on the perfect crystal, but not any shared ones behind its elements' energies and its competing phases."]}}